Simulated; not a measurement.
{"formula": "C12H17KO", "space_group": "P2_1", "property": "Bader charges", "method": {"name": "r²SCAN+rVV10, with Bader's analysis of the density", "program": "our DFT code", "known_error": "In our tests on over 100 crystals, our DFT code's and VASP's mean charges of an element differed by 0.01 e in the median, and by about 0.3 e at most, in perchlorates, where our DFT code's match a calculation with all the electrons."}, "notes": ["Sites are numbered by element in the order of the structure's list, and are given only where an element's atoms differ by 0.05 e or more.", "A Bader charge is not an oxidation state: in a salt it's usually smaller, and in an alloy it also counts how the atoms share the space.", "Our own script averages the atoms' charges, and gives any maximum of the density on a bond between two like atoms of a non-metal or metalloid to those atoms.", "The remaining notes are on the crystal's structure and ground state.", "The gap in r²SCAN+rVV10 is typically 20 to 30% too narrow, by our tests."], "structure": {"cell": {"a": 9.259, "b": 6.406, "c": 9.865, "beta": 99.4}, "sites": [["K", "2a", 0.1676, 0.0271, 0.4856], ["H", "2a", 0.0272, 0.216, 0.7591], ["H", "2a", 0.0466, 0.0365, 0.8983], ["H", "2a", 0.037, 0.3549, 0.3215], ["H", "2a", 0.1066, 0.7046, 0.1316], ["H", "2a", 0.1182, 0.2217, 0.1096], ["H", "2a", 0.1551, 0.56, 0.7846], ["H", "2a", 0.2592, 0.1765, 0.2514], ["H", "2a", 0.2739, 0.3845, 0.1392], ["H", "2a", 0.2944, 0.8919, 0.8601], ["H", "2a", 0.3104, 0.6996, 0.9902], ["H", "2a", 0.298, 0.2378, 0.7521], ["H", "2a", 0.3127, 0.3072, 0.927], ["H", "2a", 0.357, 0.6836, 0.2618], ["H", "2a", 0.4565, 0.7431, 0.9001], ["H", "2a", 0.4585, 0.3625, 0.8365], ["H", "2a", 0.4838, 0.8111, 0.6896], ["H", "2a", 0.525, 0.8527, 0.4505], ["C", "2a", 0.032, 0.6108, 0.1822], ["C", "2a", 0.1171, 0.4455, 0.2754], ["C", "2a", 0.1961, 0.2977, 0.1897], ["C", "2a", 0.1968, 0.5128, 0.5315], ["C", "2a", 0.2204, 0.5441, 0.3929], ["C", "2a", 0.2734, 0.5709, 0.785], ["C", "2a", 0.2946, 0.6152, 0.6392], ["C", "2a", 0.3371, 0.7363, 0.8889], ["C", "2a", 0.3387, 0.664, 0.3673], ["C", "2a", 0.3393, 0.3564, 0.8279], ["C", "2a", 0.4099, 0.7348, 0.6079], ["C", "2a", 0.4343, 0.7593, 0.4727], ["O", "2a", 0.0925, 0.394, 0.5602]], "relaxed_in": "r²SCAN+rVV10", "starting_structure": "a measured one from the Crystallography Open Database"}, "values": {"mean_charges_e": {"K": 0.86, "H": 0.01, "C": 0.03, "O": -1.3}, "charges_of_unlike_sites_e": {"H1": 0.05, "H2": -0.01, "H3": 0.0, "H4": -0.01, "H5": 0.01, "H6": 0.01, "H7": -0.02, "H8": 0.0, "H9": 0.0, "H10": -0.01, "H11": -0.01, "H12": 0.0, "H13": 0.01, "H14": 0.0, "H15": 0.0, "H16": 0.03, "H17": 0.06, "C1": -0.03, "C2": 0.07, "C3": -0.02, "C4": 0.74, "C5": -0.09, "C6": 0.08, "C7": -0.09, "C8": -0.01, "C9": -0.1, "C10": -0.01, "C11": -0.1, "C12": -0.09}, "mean_basin_volumes_Å3": {"K": 20.9, "H": 7.3, "C": 9.6, "O": 15.8}}, "ground_state": {"method": "r²SCAN+rVV10", "program": "our DFT code", "energy_above_hull_meV_per_atom": 79, "magnetic_order": "none"}, "notes_on_the_results": {"notes": ["The basins leave out 4% of the cell, where the density is under 0.001 electrons per bohr³.", "The remaining notes are on the crystal's structure and ground state.", "Its volume ends 7% smaller than in the measured structure from which it began. The calculation leaves out thermal and zero-point expansion."]}, "run_times": {"this_property": ["Our DFT code, r²SCAN+rVV10 single point with Bader charges (62 atoms, 72 k-points): 27 s on 16 vCPUs (AMD EPYC)."]}}